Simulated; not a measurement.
{"formula": "Fr2KInAs2", "space_group": "Ibam", "property": "electric field gradients and quadrupole couplings", "method": {"name": "r²SCAN+rVV10", "program": "dft", "known_error": "In our tests on 74 crystals, 83 quadrupole couplings of various elements lay typically 10% from the measured ones, and within 25% four times in five, though small ones can be far off."}, "notes": ["The gradients are for atoms at rest. Vzz is the tensor's principal value of largest size. A coupling is the size of eQVzz/h, for the isotope's tabulated quadrupole moment Q (Stone, IAEA, INDC(NDS)-0833, 2021).", "Spin–orbit coupling is left out, which can move the gradients at and beside In. In our tests it moved some heavy elements' by next to nothing, and Bi's in Bi₂Se₃ by over half.", "We haven't compared a gradient at Fr with measurement, so the known error doesn't cover it.", "The remaining notes are on the crystal's structure and ground state.", "Nearly all the compounds of Fr from which the hull is built are copies of like elements' compounds, so a missing competing phase is likelier than usual."], "caution": "The crystal's structure or ground state is in some doubt; see the notes after the results.", "values": {"sites": {"Fr": {"Vzz_1e21_V_per_m2": -17.8, "asymmetry": 0.52}, "K": {"Vzz_1e21_V_per_m2": -2.91, "asymmetry": 0.76, "isotope": "39K", "quadrupole_coupling_size_MHz": 4.25, "highest_NQR_line_MHz": 2.32}, "In": {"Vzz_1e21_V_per_m2": 0.59, "asymmetry": 0.09, "isotope": "115In", "quadrupole_coupling_size_MHz": 11.0, "highest_NQR_line_MHz": 1.83}, "As": {"Vzz_1e21_V_per_m2": -16.0, "asymmetry": 0.07, "Vzz_axis": "at 87° to its shortest bond (to In)", "isotope": "75As", "quadrupole_coupling_size_MHz": 120, "highest_NQR_line_MHz": 60.1}}}, "structure": {"cell": {"a": 7.558, "b": 16.446, "c": 7.103}, "sites": [["Fr", "8j", 0.2559, 0.3236, 0], ["K", "4a", 0, 0, 0.25], ["In", "4b", 0.5, 0, 0.25], ["As", "8j", 0.1926, 0.5907, 0]], "relaxed_in": "r²SCAN+rVV10", "starting_structure": "a guess, made by putting other elements into another crystal's structure, with its cell estimated from like compounds, by learned potentials and a fit to DFT's volumes"}, "ground_state": {"method": "r²SCAN+rVV10", "program": "dft", "energy_above_hull_meV_per_atom": 0, "magnetic_order": "none"}, "notes_on_the_results": {"notes": ["Among the atoms of As, Vzz lies along 2 different directions.", "By Löwdin's projections, As's p orbital along the axis of Vzz holds 1.67 electrons, and the two across it 1.33 each on average. These counts move charge from anions to cations, so they compare only between sites with like neighbours, and to about 0.03 electron. In our tests such counts followed large changes of a gradient, but not always those of about 10%.", "The remaining notes are on the crystal's structure and ground state.", "At its size, the gap in r²SCAN+rVV10 is typically 20 to 40% too narrow, by our tests, and can be under half the real one."]}, "run_times": {"this_property": ["r²SCAN+rVV10 single point with electric field gradients (12 atoms, 96 k-points): 1.8 min on 4 vCPUs (Intel Xeon).", "r²SCAN+rVV10 single point (12 atoms, 96 k-points): 74 s on 4 vCPUs (Intel Xeon).", "Together these used 12 vCPU-minutes."]}}